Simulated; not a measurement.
{"step": "Ge–H → bare Ge + H in a nearby bond", "site": "a dangling bond on Ge, backed by two Si and one Ge", "place": "1.4 Å into the Si₀.₅Ge₀.₅ from interface 1, relaxed Si₀.₅Ge₀.₅(001) under SiO₂", "stack": "SiO₂ on relaxed Si₀.₅Ge₀.₅(001)", "series": ["H that leaves one passivated site, to end in a nearby bond (at H107, a dangling bond on Ge, backed by two Si and one Ge) in a stack of SiO₂ on relaxed Si₀.₅Ge₀.₅(001), by the charge", "the step X–H → bare X + H in a nearby bond (X is the site's own atom), at the dangling bonds in a stack of SiO₂ on relaxed Si₀.₅Ge₀.₅(001)", "X–H → bare X + H in a nearby bond (X is the site's own atom), at the dangling bond that H107 leaves in a stack of SiO₂ on relaxed Si₀.₇₅Ge₀.₂₅(001), and in stacks of the same bonding, by the channel's share of Ge"], "model": "The clean cell has 212 atoms and is 11.1 × 11.1 Å in the plane. It repeats 18 Å of Si₀.₅Ge₀.₅ and 12 Å of amorphous SiO₂, with no vacuum. In the plane the Si₀.₅Ge₀.₅ has r²SCAN's lattice constant (a = 5.550 Å). The alloy is ordered, but its atoms that bond to the film's anions are all Si, and those that bear H are Ge. Its band edges are those of a 16-atom cell, which in r²SCAN lay within 0.06 eV (about 10% of the gap) of the mean of six random 64-atom ones. The film is one small, fully bonded network of about 2.2 g/cm³, which stands in for the glass. The channel's atoms with one, two and three bonds to O number 5, 2 and 1 at interface 1, and 4, 3 and 2 at interface 2. The cell is one of 48 networks that were annealed by switching bonds under a model of springs, with four H atoms on chosen sorts of site. The learned potential PET-MAD relaxed the lowest, and r²SCAN chose among eight for a low energy, a clean gap, a small field in the channel and a usual density. The cell was aged until 47 anneals and pushes with PET-MAD proposed nothing that r²SCAN put 0.01 eV lower. r²SCAN then relaxed its atoms and its period. A real interface has many local structures, and this is only one.", "method": "Plane-wave PAW DFT in our DFT code, with waves that fade out about a cutoff of 510 eV and end at 561, the one k-point (¼, ¼, ¼) and 0.01 eV of Gaussian smearing. A model of springs sketched routes for this step, with its possible partners and the sides from which they meet. A learned potential followed those, and proposed 4 routes. The meta-GGA r²SCAN took a single point at each one's top, and relaxed the ends of each, with all atoms free in a fixed lattice. It ran a climbing-image nudged elastic band of five inner images on 3 of them, and the one with about the lowest top is given, with a preference for the named bonds and for low ends. The screened hybrid HSE06 then relaxed that route's ends and band again. The values in the double range-separated hybrid HISS are single points on HSE06's structures. The values in the GGA RPBE are single points on r²SCAN's structures. The periodic images of each stage's fitted dipole are removed by this study's own model of layered dielectrics. Every functional's start, top and end were solved with a search for lower electronic states. This is one step at one site of one model, and another mechanism can be lower. The energies have no vibrations, tunnelling or temperature.", "known_errors": "Against 10 measured activation energies of H₂'s reaction with dangling bonds and of the H's loss, with zero-point terms, HSE06 was 0.35 eV off on average (16% of their size). That missed our marks, but beat predicting no change between like cases. The others' mean misses were: HISS 0.36 eV (17%), r²SCAN 0.39 eV (18%). At the Si and Ge of a channel, its barriers counted from H₂ in the gas were on average 0.33 eV too low (21%), and its energies to free an H atom 0.48 eV too high (18%). Some of the measured barriers count from H₂ dissolved in the oxide, which could move that first error by 0.1 eV (6%) either way. Those are all in Si, SiGe, SiC or SiO₂, and no other material's, passivant's or step's energy was checked. In 162 cases drawn at random, a wider search from another seed found a top over 0.1 eV lower in r²SCAN for 11, by up to 1.05 eV (65% of its barrier). In 124 cases, VASP's r²SCAN barrier on the same structures differed by 0.01 eV on average (0.9%).", "conventions": "The reaction energy is the end's less the start's. Each is this route's own local minimum, with the reactants or the products side by side, and their lowest form can lie well under it. Atoms keep their numbers in the clean stack, but for added ones and the site's own H, which follow those, and z runs across the layers. Each near atom is given in one periodic image, so a bond may cross the cell's edge. An IAO charge is an atom's charge in our DFT code's intrinsic atomic orbitals.", "bonds_in_HSE06": {"broken": ["Si92–Si99", "Ge100–H213"], "formed": ["Si92–H213", "Si99–H213"]}, "barrier_eV": {"HSE06": 2.21, "HISS": 2.49, "r²SCAN": 2.14, "RPBE": 1.9}, "reverse_barrier_eV": {"HSE06": 0.57, "HISS": 0.68, "r²SCAN": 0.55, "RPBE": 0.42}, "reaction_energy_eV": {"HSE06": 1.65, "HISS": 1.8, "r²SCAN": 1.59, "RPBE": 1.48}, "agreement_of_the_functionals": {"spread_of_the_barrier": "0.59 eV, or 27% of HSE06's barrier", "all_give_the_reaction_energy_one_sign": true}, "paths": {"HSE06": {"distance_along_it_angstrom": [0.0, 1.09, 2.24, 2.54, 3.56, 4.14, 4.81], "uncorrected_energy_eV": [0.0, 0.56, 1.59, 1.57, 2.21, 1.83, 1.65], "lengths_angstrom": {"Si92–Si99": [2.38, 2.4, 2.38, 2.38, 2.62, 2.95, 3.15], "Si92–H213": [3.21, 2.66, 1.64, 1.59, 1.58, 1.66, 1.72], "Si99–H213": [3.96, 3.5, 2.98, 2.9, 1.97, 1.62, 1.57], "Ge100–H213": [1.52, 1.54, 1.69, 1.72, 2.07, 2.56, 2.99]}}, "r²SCAN": {"distance_along_it_angstrom": [0.0, 0.98, 2.11, 2.35, 3.39, 4.11, 4.65], "uncorrected_energy_eV": [0.0, 0.46, 1.55, 1.53, 2.14, 1.7, 1.59], "lengths_angstrom": {"Si92–Si99": [2.38, 2.4, 2.38, 2.37, 2.63, 3.04, 3.16], "Si92–H213": [3.21, 2.66, 1.66, 1.61, 1.58, 1.68, 1.71], "Si99–H213": [3.95, 3.32, 2.92, 2.91, 1.95, 1.59, 1.57], "Ge100–H213": [1.52, 1.54, 1.67, 1.7, 2.08, 2.67, 3.0]}}}, "hydrogen's_vibrations_in_r²SCAN": {"moving_atoms_with_all_others_held": ["H213"], "harmonic_modes_per_cm": {"start": [606, 629, 2148], "top": ["637i", 586, 1689], "end": [570, 807, 1786]}, "zero_point_energy_to_add_eV": {"barrier": {"H": -0.069, "D": -0.049}, "reverse_barrier": {"H": -0.055, "D": -0.039}, "reaction_energy": {"H": -0.014, "D": -0.01}}}, "rates": {"about": "Estimates as (kT/h) exp(−barrier/kT), with any zero-point term above, and with no entropy or tunnelling. They are for atoms that already lie as at that end, so the supply of a reactant isn't in them. A barrier under 0.15 eV has none, nor has a path with no top between its ends, or an end that is held or that lies over a dip. The isotope ratio is from the harmonic partition functions of the modes above. An error of 0.1 eV is a factor of 18 at 125 °C, and of 6 at 400 °C.", "forward at 125 °C": {"log10_per_second": {"HSE06": -14.2, "HISS": -17.7, "r²SCAN": -13.3, "RPBE": -10.3}, "spread_in_decades": 7.4, "rate_over_that_with_D_for_every_moving_H": 2.0}, "forward at 400 °C": {"log10_per_second": {"HSE06": -2.9, "HISS": -5.0, "r²SCAN": -2.4, "RPBE": -0.6}, "spread_in_decades": 4.4, "rate_over_that_with_D_for_every_moving_H": 1.7}, "reverse at 125 °C": {"log10_per_second": {"HSE06": 6.4, "HISS": 5.0, "r²SCAN": 6.7, "RPBE": 8.3}, "spread_in_decades": 3.3, "rate_over_that_with_D_for_every_moving_H": 1.7}, "reverse at 400 °C": {"log10_per_second": {"HSE06": 9.3, "HISS": 8.5, "r²SCAN": 9.4, "RPBE": 10.4}, "spread_in_decades": 1.9, "rate_over_that_with_D_for_every_moving_H": 1.5}}, "electrons_in_HSE06": {"gap of Si₀.₅Ge₀.₅, eV": 0.93, "start": {"iao_charges": {"H213": -0.03, "Ge100": 0.01, "Si92": -0.01, "Si99": 0.56}}, "top": {"iao_charges": {"H213": 0.04, "Ge100": -0.17, "Si92": 0.08, "Si99": 0.6}, "localised orbitals over the valence edge of Si₀.₅Ge₀.₅": [{"eV": -0.39, "spin": "both", "filling": 1.0, "largest_shares": {"Ge100": 0.3, "Ge93": 0.08, "Si92": 0.07}}]}, "end": {"iao_charges": {"H213": -0.12, "Ge100": -0.2, "Si92": 0.19, "Si99": 0.74}, "localised orbitals over the valence edge of Si₀.₅Ge₀.₅": [{"eV": -0.43, "spin": "both", "filling": 1.0, "largest_shares": {"Ge100": 0.3, "Si92": 0.08, "Ge93": 0.06, "Si97": 0.06}}]}}, "ends_in_HSE06": {"start": [{"atom": "H213", "bonds_angstrom": {"Ge100": 1.523}}, {"atom": "Ge100", "bonds_angstrom": {"H213": 1.523, "Si92": 2.359, "Si97": 2.427, "Ge93": 2.439}, "bond_angles_degrees": [101.1, 102.9, 108.3, 109.4, 114.4, 118.6]}, {"atom": "Si92", "bonds_angstrom": {"Si83": 2.341, "Ge100": 2.359, "Si99": 2.378, "Ge84": 2.397}, "bond_angles_degrees": [96.9, 98.7, 108.8, 109.7, 113.6, 124.6]}, {"atom": "Si99", "bonds_angstrom": {"O182": 1.665, "Si92": 2.378, "Si104": 2.402, "Ge91": 2.438}, "bond_angles_degrees": [101.2, 103.7, 106.8, 108.2, 116.6, 119.5]}], "end": [{"atom": "H213", "bonds_angstrom": {"Si99": 1.573, "Si92": 1.719}, "bond_angles_degrees": [146.7]}, {"atom": "Ge100", "bonds_angstrom": {"Si92": 2.353, "Si97": 2.478, "Ge93": 2.484}, "bond_angles_degrees": [91.4, 95.5, 99.9]}, {"atom": "Si92", "bonds_angstrom": {"H213": 1.719, "Si83": 2.308, "Ge100": 2.353, "Ge84": 2.371}, "bond_angles_degrees": [93.1, 98.8, 101.7, 115.2, 115.3, 124.1]}, {"atom": "Si99", "bonds_angstrom": {"H213": 1.573, "O182": 1.642, "Si104": 2.386, "Ge91": 2.419}, "bond_angles_degrees": [99.0, 102.7, 103.5, 113.7, 115.6, 122.5]}]}, "near_atoms_in_HSE06_angstrom": {"start": {"H213": [1.36, 1.28, 1.17], "Si92": [0.04, -0.07, -1.42], "Si99": [-1.75, -0.83, -0.06], "Ge100": [1.17, 1.66, -0.29], "O182": [-1.54, -0.94, 1.59], "Si97": [-0.56, 3.36, -0.19], "Si83": [-1.18, 1.29, -2.88], "Ge84": [1.5, -1.5, -2.68], "Si104": [-3.48, 0.82, -0.2], "O195": [-0.75, 3.26, 1.47], "O189": [0.7, -3.52, 1.2], "Si113": [-2.25, -1.91, 2.67], "Ge91": [-2.52, -2.85, -1.19], "O201": [3.81, -0.15, 1.16], "O156": [2.53, 1.02, 3.17], "Ge93": [3.14, 2.65, -1.34], "O154": [-3.88, 1.27, 1.34], "O158": [-1.7, -3.4, 2.36], "O183": [1.74, 4.06, 1.65], "Si117": [0.31, 4.06, 2.4], "Si124": [1.74, 0.32, 4.41], "Si123": [3.97, 0.49, 2.64], "Si74": [0.28, 2.67, -4.12], "O209": [-3.85, -2.01, 2.46], "Ge88": [-3.97, -1.59, -2.74], "Ge82": [1.69, 4.09, -2.73]}, "top, those over 0.1 Å from the start": {"H213": [0.0, 0.0, 0.0], "Si92": [0.17, 0.08, -1.57], "Ge100": [1.32, 1.59, 0.11], "Si97": [-0.49, 3.27, -0.16]}, "end, those over 0.1 Å from the start": {"H213": [-0.53, -0.66, -0.59], "Si92": [0.43, 0.27, -1.67], "Si99": [-1.96, -0.91, 0.02], "Ge100": [1.34, 1.57, 0.07], "O182": [-1.66, -0.92, 1.64], "Si97": [-0.45, 3.26, -0.17], "Ge84": [1.57, -1.49, -2.76]}}, "other_routes_in_r²SCAN": ["Its top lies 0.08 eV over the given one's.", "Its top lies 0.14 eV over the given one's."], "run_times": ["r²SCAN relaxation in our DFT code (212 atoms): 49 s on 16 vCPUs (AMD EPYC).", "r²SCAN single point with a search for lower states in our DFT code, 4 runs (212 atoms): 133 to 442 s each on 16 vCPUs (AMD EPYC, Intel Xeon).", "sketches of the reaction's routes from a model of springs: 5 s on 2 vCPUs (AMD EPYC).", "searches for saddles and their ends with a learned potential, and not DFT (212 atoms): 42 s on one shared H100.", "r²SCAN single point in our DFT code, 4 runs (212 atoms): 58 to 111 s each on 16 vCPUs (AMD EPYC 9755, Intel Xeon 6975P-C).", "r²SCAN relaxation of a reaction's end in our DFT code, 8 runs (212 atoms): 66 to 183 s each on 16 vCPUs (AMD EPYC, Intel Xeon).", "r²SCAN elastic band in our DFT code, 3 runs (212 atoms): 863 to 1,233 s each on 16 vCPUs (AMD EPYC 9755, Intel Xeon).", "HSE06 relaxation in our DFT code (212 atoms): 384 s on 16 vCPUs (AMD EPYC).", "HSE06 single point with a search for lower states in our DFT code, 4 runs (212 atoms): 33 to 36 s each on one H100.", "HSE06 relaxation of a reaction's end in our DFT code, 2 runs (212 atoms): 237 to 649 s each on 16 vCPUs (Intel Xeon).", "HSE06 elastic band in our DFT code (212 atoms): 3,347 s on 32 vCPUs (AMD EPYC 9755).", "HISS single point with a search for lower states in our DFT code, 3 runs (212 atoms): 47 to 48 s each on one H100.", "HISS single point with a search for lower states in our DFT code (212 atoms): 56 s on one H200.", "RPBE single point with a search for lower states in our DFT code, 4 runs (212 atoms): 116 to 285 s each on 16 vCPUs (AMD EPYC, AMD EPYC 9755, Intel Xeon).", "r²SCAN displacements of hydrogen in our DFT code, 3 runs (212 atoms): 308 to 364 s each on 16 vCPUs (AMD EPYC 9755, Intel Xeon)."]}